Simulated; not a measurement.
{"formula": "FeBr2", "space_group": "C2/m", "property": "infrared spectrum", "method": {"name": "r²SCAN+U+rVV10 (U = 2.5 eV on Fe), from the harmonic vibrations at Γ and the Born charges, with those charges from Berry phases, and with the electronic permittivity in HSE06", "program": "dft", "known_error": "In our tests of r²SCAN on 200 measured infrared and Raman lines of 41 crystals, half of the frequencies were within 1.6% and nine in ten within 7%, soft ones worst, but no intensity was compared with a measurement; none of those tests was on a magnet."}, "notes": ["In our tests HSE06's electronic permittivity was 5% below the measured one in MnO, and 7 to 25% below PBEsol+U's in four oxides.", "Only a few kinds of bond are examined in naming a mode's motion, so it may also stretch others.", "The lines are at their harmonic, transverse frequencies. Stability away from Γ wasn't calculated. Intensities are areas, averaged over directions and for a mole of the formula as it's written. A relative one has the largest as 100, and is null where symmetry forbids the line. Brackets give the direction of the field that is absorbed. Only the main shares of the kinetic energy are given.", "The remaining notes are on the crystal's structure and ground state.", "In our tests on five chlorides and bromides, the gap in r²SCAN with a U was up to 1.5 eV too narrow.", "r²SCAN+U+rVV10 can choose the wrong magnetic order, or give one to a crystal that really has none.", "With a U, an order of the d orbitals can distort a crystal far more than it really does."], "structure": {"cell": {"a": 6.598, "b": 3.729, "c": 6.219, "beta": 90.11}, "sites": [["Fe", "2a", 0, 0, 0], ["Br", "4i", 0.3339, 0, 0.7597]], "relaxed_in": "r²SCAN+U+rVV10 (U = 2.5 eV on Fe)", "starting_structure": "a measured one from the Crystallography Open Database"}, "values": {"infrared_active_lines": 3, "strongest_line_cm-1": 153, "its_intensity_km_per_mol": 169, "total_intensity_km_per_mol": 347, "highest_polar_longitudinal_frequency_cm-1": 241, "lines": [{"frequency_cm-1": 63, "symmetry": "Bg", "relative_intensity": null, "raman_active": true, "kinetic_energy": "Br 100%"}, {"frequency_cm-1": 98, "symmetry": "Ag", "relative_intensity": null, "raman_active": true, "kinetic_energy": "Br 100%"}, {"frequency_cm-1": 153, "symmetry": "Au (∥ b)", "relative_intensity": 100, "raman_active": false, "kinetic_energy": "Fe 74%, Br 26%", "motion": "stretches Fe–Br"}, {"frequency_cm-1": 155, "symmetry": "Bu (⊥ b)", "relative_intensity": 77, "raman_active": false, "kinetic_energy": "Fe 74%, Br 26%", "motion": "stretches Fe–Br"}, {"frequency_cm-1": 159, "symmetry": "Ag", "relative_intensity": null, "raman_active": true, "kinetic_energy": "Br 100%"}, {"frequency_cm-1": 220, "symmetry": "Bu (⊥ b)", "relative_intensity": 28, "raman_active": false, "kinetic_energy": "Fe 74%, Br 26%", "motion": "stretches Fe–Br"}]}, "ground_state": {"method": "r²SCAN+U+rVV10", "program": "dft", "energy_above_hull_meV_per_atom": 0, "magnetic_order": "antiferromagnetic"}, "notes_on_the_results": {"notes": ["By symmetry, the optical modes are 2Ag + Bg, seen in Raman spectra alone; and Au + 2Bu, seen in infrared spectra alone.", "The Born charges, as means over directions and each element's atoms, are 2.14 for Fe and −1.07 for Br. A line's dipole needn't follow from the mean Born charges, since their principal values run from 1.36 to 2.68 for Fe and from −1.34 to −0.68 for Br.", "The remaining notes are on the crystal's structure and ground state.", "The crystal's relaxation began in space group P-3m1 with 3 atoms in the primitive cell, and didn't keep that symmetry."]}, "run_times": {"this_property": ["r²SCAN+U+rVV10 finite-difference Γ-point phonons with their ground state (6 atoms, 98 k-points, spin-polarised): 72 s on 16 vCPUs (AMD EPYC).", "r²SCAN+U+rVV10 single point with Berry-phase polarisation, 4 runs (6 atoms, 192 k-points, spin-polarised): 17 to 34 s each on 4 vCPUs (AMD EPYC), summing to 1.9 min.", "r²SCAN+U+rVV10 single point with Berry-phase polarisation, 3 runs (6 atoms, 192 k-points, spin-polarised): 23 to 27 s each on 16 vCPUs (AMD EPYC), summing to 75 s.", "HSE06 single point (6 atoms, 30 k-points, spin-polarised): 79 s on 16 vCPUs (AMD EPYC).", "HSE06 DFPT permittivity and Born charges with their ground state (6 atoms, 30 k-points, further k-points of its own for the field's response, spin-polarised): 2.7 min on 16 vCPUs (AMD EPYC).", "Together these used 1.9 vCPU-hours."]}}